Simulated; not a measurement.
{"formula": "Y2Si2O7", "space_group": "C2/m", "property": "infrared spectrum", "method": {"name": "r²SCAN, from the harmonic vibrations at Γ and the Born charges", "program": "dft", "known_error": "In our tests of r²SCAN on 200 measured infrared and Raman lines of 41 crystals, half of the frequencies were within 1.6% and nine in ten within 7%, soft ones worst, but no intensity was compared with a measurement."}, "notes": ["By symmetry, the optical modes are 8Ag + 7Bg, seen in Raman spectra alone; and 6Au + 9Bu, seen in infrared spectra alone.", "The lines are at their harmonic, transverse frequencies. Stability away from Γ wasn't calculated. Only some are described one by one, mostly the strongest. Intensities are areas, averaged over directions and for a mole of the formula as it's written. A relative one has the largest as 100, and is null where symmetry forbids the line. Brackets give the direction of the field that is absorbed. Only the main shares of the kinetic energy are given. A line with no motion named may still stretch bonds.", "The remaining notes are on the crystal's structure and ground state.", "The gap in r²SCAN is typically 20 to 30% too narrow, by our tests."], "caution": "Some of these results are doubtful; see the notes after them.", "structure": {"cell": {"a": 6.884, "b": 8.992, "c": 4.733, "beta": 101.81}, "sites": [["Y", "4g", 0, 0.3066, 0], ["Si", "4i", 0.2178, 0, 0.4127], ["O", "2c", 0, 0, 0.5], ["O", "4i", 0.3798, 0, 0.7143], ["O", "8j", 0.2357, 0.1489, 0.2224]], "relaxed_in": "r²SCAN", "starting_structure": "a measured one from the Crystallography Open Database"}, "values": {"infrared_active_lines": 15, "strongest_line_cm-1": 909, "its_intensity_km_per_mol": 2088, "total_intensity_km_per_mol": 9431, "highest_polar_longitudinal_frequency_cm-1": 1146, "lines": [{"frequency_cm-1": 111, "symmetry": "Bg", "relative_intensity": null, "raman_active": true, "kinetic_energy": "Y 91%"}, {"frequency_cm-1": 226, "symmetry": "Bu (⊥ b)", "relative_intensity": 26, "raman_active": false, "kinetic_energy": "Y 47%, O 38%, Si 16%"}, {"frequency_cm-1": 267, "symmetry": "Bu (⊥ b)", "relative_intensity": 28, "raman_active": false, "kinetic_energy": "O 49%, Y 37%"}, {"frequency_cm-1": 318, "symmetry": "Au (∥ b)", "relative_intensity": 34, "raman_active": false, "kinetic_energy": "O 60%, Y 30%", "motion": "stretches Y–O"}, {"frequency_cm-1": 471, "symmetry": "Bu (⊥ b)", "relative_intensity": 23, "raman_active": false, "kinetic_energy": "O 60%, Si 34%", "motion": "bends Si₂O₇ groups"}, {"frequency_cm-1": 489, "symmetry": "Bu (⊥ b)", "relative_intensity": 46, "raman_active": false, "kinetic_energy": "O 74%, Si 25%", "motion": "bends Si₂O₇ groups"}, {"frequency_cm-1": 842, "symmetry": "Bu (⊥ b)", "relative_intensity": 30, "raman_active": false, "kinetic_energy": "O 88%", "motion": "stretches Si–O"}, {"frequency_cm-1": 883, "symmetry": "Au (∥ b)", "relative_intensity": 89, "raman_active": false, "kinetic_energy": "O 58%, Si 42%", "motion": "stretches Si–O antisymmetrically"}, {"frequency_cm-1": 909, "symmetry": "Bu (⊥ b)", "relative_intensity": 100, "raman_active": false, "kinetic_energy": "O 59%, Si 41%", "motion": "stretches Si–O antisymmetrically"}, {"frequency_cm-1": 1081, "symmetry": "Bu (⊥ b)", "relative_intensity": 44, "raman_active": false, "kinetic_energy": "O 87%", "motion": "stretches Si–O antisymmetrically"}], "all_absorbing_lines_cm-1": [139, 163, 220, 226, 267, 318, 378, 471, 489, 491, 552, 842, 883, 909, 1081], "their_relative_intensities": [3, 2, 3, 26, 28, 34, 6, 23, 46, 8, 8, 30, 89, 100, 44]}, "ground_state": {"method": "r²SCAN", "program": "dft", "energy_above_hull_meV_per_atom": 0, "magnetic_order": "none"}, "notes_on_the_results": {"notes": ["The second strongest line, at 883 cm⁻¹, is 89% as strong as the strongest, so a small error could make them change places.", "The Born charges, as means over directions and each element's atoms, are 3.71 for Y, 3.47 for Si and −2.05 for O."]}, "run_times": {"this_property": ["r²SCAN DFPT Γ-point phonons, permittivity and Born charges with their ground state (11 atoms, 75 k-points): 2.1 min on 16 vCPUs (AMD EPYC)."]}}